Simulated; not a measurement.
{"formula": "IrSbSe4", "space_group": "C2/m", "property": "band gap under pressure", "method": {"name": "r²SCAN+rVV10, from cells of slightly less and more volume with the shape and atoms relaxed, at 0 K", "program": "dft", "known_error": "In our tests of r²SCAN on nine mostly stiff crystals without moments, the gap's dE/d ln V was on average 1.0 eV from the measured one and its dE/dP 7 meV per GPa, though a soft crystal's error per GPa can be many times that."}, "notes": ["Its molecules, chains or layers are only weakly bound to one another, so the modulus, and any slope per GPa, is rough.", "The slopes leave out spin–orbit coupling, which can change them.", "The remaining notes are on the crystal's structure and ground state.", "Without spin–orbit coupling, a narrow gap in r²SCAN+rVV10 of a compound of Sb, Te, Hg or Tl can be too wide as well as too narrow."], "values": {"gap_slope_with_pressure_meV_per_GPa": -302, "gap_slope_with_log_volume_eV": 7.75, "least_direct_gap_slope_with_log_volume_eV": 4.22, "hydrostatic_bulk_modulus_GPa": 25.6}, "structure": {"cell": {"a": 13.192, "b": 3.764, "c": 6.516, "beta": 117.69}, "sites": [["Ir", "2a", 0, 0, 0], ["Sb", "2d", 0, 0.5, 0.5], ["Se", "4i", 0.1271, 0, 0.8128], ["Se", "4i", 0.3846, 0, 0.742]], "relaxed_in": "r²SCAN+rVV10", "starting_structure": "a calculated one from the Alexandria database"}, "ground_state": {"method": "r²SCAN+rVV10", "program": "dft", "energy_above_hull_meV_per_atom": 0, "band_gap_eV": 0.63, "band_gap_with_spin_orbit_eV": 0.61, "magnetic_order": "none"}, "notes_on_the_results": {"notes": ["With 2% less and more volume (steps of 0.02 in ln V), and the shape and atoms relaxed, the pressure changes by +0.57 and −0.46 GPa, which is a bulk modulus of 25.6 GPa. Each 1% of volume changes a by 0.70%, b by 0.05% and c by 0.05%, and the angles too.", "The r²SCAN+rVV10 gap changes by −161 meV when squeezed and by +149 meV when stretched, so dE/d ln V is 7.75 eV and dE/dP is −302.1 meV per GPa.", "The least direct gap changes by −85 meV when squeezed and by +84 meV when stretched, so its dE/d ln V is 4.22 eV and its dE/dP is −164.5 meV per GPa."]}, "run_times": {"this_property": ["r²SCAN+rVV10 relaxation in a fixed cell, 9 runs (6 atoms, 288 k-points): from 9 s (1 step) to 18 s (4 steps) on 16 vCPUs (AMD EPYC), summing to 1.9 min.", "r²SCAN+rVV10 single point with band energies, 3 runs (6 atoms, bands at 75 k-points): from 14 s (160 k-points) to 15 s (200 k-points) on 4 vCPUs (AMD EPYC), summing to 43 s.", "Together these used 33 vCPU-minutes."]}}